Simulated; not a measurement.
{"formula": "K9Y3Si12O32F2", "space_group": "P-1", "property": "band gap under pressure", "method": {"name": "r²SCAN, from cells of slightly less and more volume with the shape and atoms relaxed, at 0 K", "program": "dft", "known_error": "In our tests of r²SCAN on nine mostly stiff crystals without moments, the gap's dE/d ln V was on average 1.0 eV from the measured one and its dE/dP 7 meV per GPa, though a soft crystal's error per GPa can be many times that."}, "notes": ["The remaining notes are on the crystal's structure and ground state.", "The gap in r²SCAN is typically 20 to 30% too narrow, by our tests."], "structure": {"cell": {"a": 6.841, "b": 11.37, "c": 11.392, "alpha": 87.68, "beta": 89.88, "gamma": 80.53}, "sites": [["K", "1a", 0, 0, 0], ["K", "2i", 0.2283, 0.3866, 0.9819], ["K", "2i", 0.3275, 0.1956, 0.2232], ["K", "2i", 0.3368, 0.1541, 0.7861], ["K", "2i", 0.4802, 0.6699, 0.4879], ["Y", "1f", 0.5, 0, 0.5], ["Y", "2i", 0.0123, 0.5118, 0.6623], ["Si", "2i", 0.0574, 0.2322, 0.5107], ["Si", "2i", 0.1555, 0.9099, 0.3027], ["Si", "2i", 0.164, 0.8639, 0.6902], ["Si", "2i", 0.1894, 0.6952, 0.1614], ["Si", "2i", 0.2153, 0.665, 0.8807], ["Si", "2i", 0.4848, 0.4864, 0.2594], ["O", "2i", 0.0009, 0.6491, 0.2166], ["O", "2i", 0.0078, 0.7923, 0.6259], ["O", "2i", 0.0323, 0.3757, 0.5152], ["O", "2i", 0.0402, 0.6026, 0.8359], ["O", "2i", 0.0457, 0.9945, 0.7273], ["O", "2i", 0.1124, 0.8146, 0.4055], ["O", "2i", 0.192, 0.8372, 0.1805], ["O", "2i", 0.2012, 0.6807, 0.0208], ["O", "2i", 0.2215, 0.7965, 0.8187], ["O", "2i", 0.2734, 0.162, 0.5415], ["O", "2i", 0.31, 0.4253, 0.3144], ["O", "2i", 0.336, 0.5121, 0.6513], ["O", "2i", 0.3418, 0.9692, 0.3328], ["O", "2i", 0.3565, 0.8743, 0.6165], ["O", "2i", 0.4027, 0.6269, 0.2156], ["O", "2i", 0.4347, 0.5829, 0.8617], ["F", "2i", 0.2465, 0.1597, 0.0047]], "relaxed_in": "r²SCAN", "starting_structure": "a measured one from the Crystallography Open Database"}, "values": {"gap_slope_with_pressure_meV_per_GPa": 66.7, "gap_slope_with_log_volume_eV": -3.87, "least_direct_gap_slope_with_log_volume_eV": -3.88, "hydrostatic_bulk_modulus_GPa": 58.1}, "ground_state": {"method": "r²SCAN", "program": "dft", "energy_above_hull_meV_per_atom": 0, "band_gap_eV": 5.42, "magnetic_order": "none"}, "notes_on_the_results": {"notes": ["With 2% less and more volume (steps of 0.02 in ln V), and the shape and atoms relaxed, the pressure changes by +1.21 and −1.12 GPa, which is a bulk modulus of 58.1 GPa. Each 1% of volume changes a by 0.35%, b by 0.34% and c by 0.31%, and the angles too.", "The r²SCAN gap changes by +75 meV when squeezed and by −80 meV when stretched, so dE/d ln V is −3.87 eV and dE/dP is 66.7 meV per GPa.", "The gap stays direct, so the least direct gap has nearly the same slope."]}, "run_times": {"this_property": ["r²SCAN relaxation in a fixed cell, 9 runs (58 atoms, 54 k-points): from 46 s (3 steps) to 2.1 min (4 steps) on 16 vCPUs, summing to 13 min.", "r²SCAN single point with band energies, 3 runs (58 atoms, 12 k-points): from 20 s to 23 s (both of those: bands at 26 k-points) on 16 vCPUs (AMD EPYC), summing to 65 s.", "Together these used 3.6 vCPU-hours."]}}